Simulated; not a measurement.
{"formula": "KF", "space_group": "Fm-3m", "property": "spin–orbit splittings at the band edges", "method": {"name": "r²SCAN with spin–orbit coupling", "program": "our DFT code", "known_error": "In our tests on 11 semiconductors with no atom heavier than tellurium, r²SCAN's split-off energies were typically 5% under the measured ones (in Carrier and Wei, arXiv:cond-mat/0403409), while its gaps are usually too narrow, and its spin splittings have had only one test against measurement (Sakano et al., arXiv:1205.3005)."}, "notes": ["The bands, and so the gap, were made self-consistent with spin–orbit coupling, with no atom moved.", "The crystal has an inversion, which with time reversal keeps every level twofold, so no band's spins are split.", "The remaining notes are on the crystal's structure and ground state.", "The gap of a halide in r²SCAN is typically 25 to 35% too narrow, by our tests."], "caution": "The crystal's structure or ground state is in some doubt; see the notes after the results.", "structure": {"cell": {"a": 5.318}, "sites": [["K", "4a", 0, 0, 0], ["F", "4b", 0.5, 0.5, 0.5]], "relaxed_in": "r²SCAN", "starting_structure": "a measured one from the Crystallography Open Database"}, "values": {"r²SCAN_gap_without_the_coupling_eV": 6.91, "r²SCAN_gap_with_the_coupling_eV": 6.89, "valence_top_at": "Γ", "conduction_bottom_at": "Γ", "valence_split_off_energy_eV": 0.063, "valence_spin_splitting_meV": 0, "valence_spin_splitting_coefficient_α_eV_Å": 0, "conduction_spin_splitting_meV": 0, "conduction_spin_splitting_coefficient_α_eV_Å": 0}, "measured": ["The measured band gap is 10.8 eV, at an unstated temperature, taken here to be of the form with space group Fm-3m (quoted by Aguado et al., arXiv:cond-mat/9809176, 1998).", "A measured gap includes the effects of vibrations and of spin–orbit coupling, which usually narrow it, and an optical one is lower again by the exciton's binding. Where the gap is indirect, a value that isn't said to be direct or indirect may be the lowest direct gap.", "Measured: band gap 11.0 eV (rock-salt, approximate).", "Measured: band gap 10.9 eV (rocksalt, 80 K, direct, Γ15(3/2)-Γ1 interband threshold, optical absorption).", "Measured: band gap 10.7 eV (rocksalt)."], "ground_state": {"method": "r²SCAN", "program": "our DFT code", "energy_above_hull_meV_per_atom": 0, "magnetic_order": "none"}, "notes_on_the_results": {"notes": ["Without the coupling, the valence edge at Γ is a threefold level. With it, the edge there is fourfold, counting spins, and a twofold level lies 63 meV lower, which is the split-off energy.", "Without the coupling, the conduction edge isn't a threefold level that lies clear of the other bands, so it gets no split-off energy.", "The remaining notes are on the crystal's structure and ground state.", "Only estimates put some other structures of this formula higher, so one may still be lower. They rest partly on a stored DFT result in ABINIT's r²SCAN, shifted by a fit to the scale of our DFT code's r²SCAN, and partly on a structure that a learned potential relaxed, and DFT didn't."]}, "run_times": {"this_property": ["Our DFT code, r²SCAN+SOC single point with band energies (2 atoms, 6×6×6 k-mesh, with a search for the band edges over many further k-points): 3 s on 4 vCPUs (AMD EPYC)."]}}